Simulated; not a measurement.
{"formula": "Zn3(BO3)(PO4)", "space_group": "Cm", "property": "elastic stiffness", "method": {"name": "r²SCAN, from the stresses under strains of about 1% with the atoms relaxed, at 0 K", "program": "dft", "known_error": "In our tests of r²SCAN on semiconductors and insulators without moments, the bulk modulus was typically 6% from the measured one (167 crystals), and the shear modulus 4%, mostly too high (57)."}, "notes": ["The constants are the independent ones, in Voigt's notation, with x along a and y in the plane of a and b.", "The first three moduli are a polycrystal's, as Hill's means of Reuss's and Voigt's bounds, and they give the sound speeds and the Debye temperature. The hydrostatic bulk modulus is a single crystal's, in the limit of zero pressure. The minimum conductivity is Cahill's estimate of what vibrations alone would carry in the same solid fully disordered, at high temperature, and isn't the crystal's.", "An elastically stable crystal can still have unstable vibrations.", "The remaining notes are on the crystal's structure and ground state.", "The gap in r²SCAN is typically 20 to 30% too narrow, by our tests."], "values": {"bulk_modulus_GPa": 104, "shear_modulus_GPa": 37.8, "young_modulus_GPa": 101, "poisson_ratio": 0.34, "elastically_stable": true, "elastic_constants_GPa": {"C11": 192, "C12": 59.9, "C13": 87.8, "C22": 169, "C23": 57.7, "C33": 166, "C44": 29.7, "C55": 47.9, "C66": 25.5, "C15": 9.8, "C25": 7.6, "C35": -14.6, "C46": 10.8}, "density_g_per_cm3": 4.42, "hydrostatic_bulk_modulus_GPa": 103, "bulk_modulus_bounds_GPa": [103, 104], "shear_modulus_bounds_GPa": [33.5, 42.1], "universal_anisotropy_index": 1.3, "bulk_over_shear_modulus": 2.74, "young_moduli_along_x_y_z_GPa": [135, 141, 112], "linear_compressibilities_along_x_y_z_per_TPa": [2.47, 3.91, 3.34], "longitudinal_sound_speed_km_per_s": 5.9, "transverse_sound_speed_km_per_s": 2.92, "mean_sound_speed_km_per_s": 3.28, "debye_temperature_K": 440, "minimum_lattice_thermal_conductivity_W_per_m_K": 1.3}, "measured": ["Measured: density 4.442 g/cm³ (monoclinic, calculated from X-ray cell)."], "structure": {"cell": {"a": 9.727, "b": 12.738, "c": 4.891, "beta": 119.86}, "sites": [["Zn", "4b", 0, 0.1089, 0], ["Zn", "4b", 0.02, 0.363, 0.9976], ["Zn", "4b", 0.1911, 0.2493, 0.6926], ["B", "4b", 0.3603, 0.287, 0.3623], ["P", "2a", 0.1953, 0, 0.6937], ["P", "2a", 0.6498, 0, 0.6013], ["O", "2a", 0.0482, 0, 0.3604], ["O", "2a", 0.1471, 0, 0.95], ["O", "2a", 0.5678, 0, 0.2373], ["O", "2a", 0.8303, 0, 0.7387], ["O", "4b", 0.0996, 0.4003, 0.7034], ["O", "4b", 0.2087, 0.2825, 0.3156], ["O", "4b", 0.2918, 0.1005, 0.7286], ["O", "4b", 0.3864, 0.2798, 0.1091], ["O", "4b", 0.4886, 0.294, 0.6638]], "relaxed_in": "r²SCAN", "starting_structure": "a measured one from the Crystallography Open Database"}, "ground_state": {"method": "r²SCAN", "program": "dft", "energy_above_hull_meV_per_atom": 5, "magnetic_order": "none"}, "run_times": {"this_property": ["r²SCAN relaxation in a fixed cell for the elastic constants, 9 runs (24 atoms, 72 k-points): from 19 s (3 steps) to 39 s (6 steps) on 16 vCPUs (AMD EPYC), summing to 4.4 min."]}}